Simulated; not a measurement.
{"material": "amorphous Ta₀.₉Be₀.₁O₂.₃₅ on GaN", "family": "amorphous insulators on GaN and silicon carbide", "design": {"channel": "GaN", "host": "Ta", "guest": "Be", "share": 0.1, "nitrogen": 0}, "what": "one periodic stack of amorphous Ta₀.₉Be₀.₁O₂.₃₅ and GaN(0001), with two interfaces", "formula": "Be3Ga120Ta28H18N120O82", "method": "Quenched from the melt with the learned potential PET-MAD, and partly relaxed in r²SCAN with the channel's inner planes held. The barriers use this stack's line-up, HSE06 edges for the channel, and dielectric-dependent PBE0 edges for the vibrating glass. The channel is two mirrored halves, whose backs are capped with hydrogen and face each other across a gap.", "check_against_measurements": {"summary": "Barriers for holes were compared with 18 photoemission values from three groups, mostly of simple oxides on GaN. A change of insulator within one group's values was 0.63 eV off, against 1.03 eV for predicting no change, but among the metal oxides alone it was hardly better than predicting no change. Barriers for electrons failed the same check (1.6 eV off, no better than no change), and oxynitrides, the interface's own dipole and the other properties are unchecked.", "properties": {"barrier for holes": {"bar": "missed, with an error in a change of 0.63 eV, where 0.5 was allowed and predicting no change gives 1.03", "least_change_taken_as_resolved": "0.65 eV"}}, "failed": {"barrier for electrons": "an error in a change of 1.63 eV, against a bar of 0.50 and 1.60 for predicting no change"}}, "known_limit": "Against 12 measured cases on GaN and SiC, ten of this method's conduction edges were within about 0.8 eV, as often high as low. MgO's was about 3 eV too low, and that of an oxide of Al and Ti 1.5 eV too high. So a change in the barrier for electrons between insulators was no better than predicting none.", "caveats": ["By our own rule, a cell is partly crystallised if its cations' strongest Bragg peak is over half a perfect crystal's. Glassy ones have 0.15 to 0.4 of it, and some lie between.", "The hybrid's gaps of these glasses can miss those of real films by about 2 eV either way. Silica's is 9.9 eV against a measured 8.9 (Afanas'ev and Stesmans, 2000), and MgO's barriers on GaN are 2.3 eV for holes and 0.1 for electrons, against a measured 1.2 and 2.8 (Supardan and colleagues, 2019)."], "against_photoemission": "This very pair wasn't compared. In the check's Ta₂O₅ on GaN, the insulator's conduction edge over the channel's valence edge is 0.78 eV above one group's measured value, and the barrier for holes is 0.44 eV above one group's measured value. This design may miss by another amount.", "quench_ps": 13.8, "partly_crystallised": false, "strongest_bragg_peak_of_the_cations": 0.315, "barriers_ev": {"electrons": 1.465, "holes": 0.846}, "r2scan_gap_at_one_k_point_ev": 2.191, "largest_force_left_ev_angstrom": 0.102, "structure_from_learned_potential": {"lattice_angstrom": [[9.567, 5.524, 0.0], [-9.567, 5.524, 0.0], [0.0, 0.0, 44.705]], "sites_fractional": [["Ga", 0.0015, 0.5064, 0.6264], ["Ga", 0.1656, 0.8379, 0.6245], ["Ga", 0.998, 0.0021, 0.6257], ["Ga", 0.1658, 0.3368, 0.6264], ["Ga", 0.3378, 0.6781, 0.6292], ["Ga", 0.3356, 0.1732, 0.6274], ["Ga", 0.496, 0.5054, 0.6308], ["Ga", 0.668, 0.8352, 0.6303], ["Ga", 0.499, 0.0043, 0.6246], ["Ga", 0.6694, 0.3386, 0.6273], ["Ga", 0.8339, 0.6703, 0.626], ["Ga", 0.8303, 0.1701, 0.627], ["N", 0.1705, 0.6713, 0.6129], ["N", 0.3313, 0.0062, 0.6118], ["N", 0.1668, 0.1692, 0.613], ["N", 0.3315, 0.5063, 0.6144], ["N", 0.5053, 0.8385, 0.6133], ["N", 0.503, 0.3423, 0.6145], ["N", 0.6641, 0.667, 0.6142], ["N", 0.8302, 0.0022, 0.6132], ["N", 0.6665, 0.1715, 0.6128], ["N", 0.8345, 0.5044, 0.6125], ["N", 0.9992, 0.8377, 0.6118], ["N", 0.9983, 0.3378, 0.6132], ["Ga", 0.168, 0.6668, 0.5693], ["Ga", 0.3329, 0.0012, 0.5687], ["Ga", 0.1669, 0.1667, 0.5694], ["Ga", 0.3338, 0.5014, 0.5702], ["Ga", 0.5012, 0.8333, 0.5697], ["Ga", 0.5008, 0.3355, 0.5702], ["Ga", 0.6655, 0.6665, 0.5703], ["Ga", 0.8318, 0.9994, 0.5697], ["Ga", 0.6671, 0.1676, 0.5692], ["Ga", 0.8334, 0.5005, 0.5691], ["Ga", 0.9997, 0.8339, 0.5686], ["Ga", 0.9997, 0.3338, 0.5695], ["N", 0.0, 0.5, 0.5552], ["N", 0.1667, 0.8333, 0.5552], ["N", 0.0, 0.0, 0.5552], ["N", 0.1667, 0.3333, 0.5552], ["N", 0.3333, 0.6667, 0.5552], ["N", 0.3333, 0.1667, 0.5552], ["N", 0.5, 0.5, 0.5552], ["N", 0.6667, 0.8333, 0.5552], ["N", 0.5, 0.0, 0.5552], ["N", 0.6667, 0.3333, 0.5552], ["N", 0.8333, 0.6667, 0.5552], ["N", 0.8333, 0.1667, 0.5552], ["Ga", 0.0, 0.5, 0.5114], ["Ga", 0.1667, 0.8333, 0.5114], ["Ga", 0.0, 0.0, 0.5114], ["Ga", 0.1667, 0.3333, 0.5114], ["Ga", 0.3333, 0.6667, 0.5114], ["Ga", 0.3333, 0.1667, 0.5114], ["Ga", 0.5, 0.5, 0.5114], ["Ga", 0.6667, 0.8333, 0.5114], ["Ga", 0.5, 0.0, 0.5114], ["Ga", 0.6667, 0.3333, 0.5114], ["Ga", 0.8333, 0.6667, 0.5114], ["Ga", 0.8333, 0.1667, 0.5114], ["N", 0.1667, 0.6667, 0.4971], ["N", 0.3333, 1.0, 0.4971], ["N", 0.1667, 0.1667, 0.4971], ["N", 0.3333, 0.5, 0.4971], ["N", 0.5, 0.8333, 0.4971], ["N", 0.5, 0.3333, 0.4971], ["N", 0.6667, 0.6667, 0.4971], ["N", 0.8333, 1.0, 0.4971], ["N", 0.6667, 0.1667, 0.4971], ["N", 0.8333, 0.5, 0.4971], ["N", 0.0, 0.8333, 0.4971], ["N", 1.0, 0.3333, 0.4971], ["Ga", 0.1667, 0.6667, 0.4533], ["Ga", 0.3333, 1.0, 0.4533], ["Ga", 0.1667, 0.1667, 0.4533], ["Ga", 0.3333, 0.5, 0.4533], ["Ga", 0.5, 0.8333, 0.4533], ["Ga", 0.5, 0.3333, 0.4533], ["Ga", 0.6667, 0.6667, 0.4533], ["Ga", 0.8333, 1.0, 0.4533], ["Ga", 0.6667, 0.1667, 0.4533], ["Ga", 0.8333, 0.5, 0.4533], ["Ga", 0.0, 0.8333, 0.4533], ["Ga", 1.0, 0.3333, 0.4533], ["N", 0.0, 0.5, 0.439], ["N", 0.1667, 0.8333, 0.439], ["N", 0.0, 0.0, 0.439], ["N", 0.1667, 0.3333, 0.439], ["N", 0.3333, 0.6667, 0.439], ["N", 0.3333, 0.1667, 0.439], ["N", 0.5, 0.5, 0.439], ["N", 0.6667, 0.8333, 0.439], ["N", 0.5, 0.0, 0.439], ["N", 0.6667, 0.3333, 0.439], ["N", 0.8333, 0.6667, 0.439], ["N", 0.8333, 0.1667, 0.439], ["Ga", 0.0, 0.5, 0.3952], ["Ga", 0.1667, 0.8333, 0.3952], ["Ga", 0.0, 0.0, 0.3952], ["Ga", 0.1667, 0.3333, 0.3952], ["Ga", 0.3333, 0.6667, 0.3952], ["Ga", 0.3333, 0.1667, 0.3952], ["Ga", 0.5, 0.5, 0.3952], ["Ga", 0.6667, 0.8333, 0.3952], ["Ga", 0.5, 0.0, 0.3952], ["Ga", 0.6667, 0.3333, 0.3952], ["Ga", 0.8333, 0.6667, 0.3952], ["Ga", 0.8333, 0.1667, 0.3952], ["N", 0.1667, 0.6667, 0.3809], ["N", 0.3333, 1.0, 0.3809], ["N", 0.1667, 0.1667, 0.3809], ["N", 0.3333, 0.5, 0.3809], ["N", 0.5, 0.8333, 0.3809], ["N", 0.5, 0.3333, 0.3809], ["N", 0.6667, 0.6667, 0.3809], ["N", 0.8333, 1.0, 0.3809], ["N", 0.6667, 0.1667, 0.3809], ["N", 0.8333, 0.5, 0.3809], ["N", 0.0, 0.8333, 0.3809], ["N", 1.0, 0.3333, 0.3809], ["H", 0.3333, 1.0, 0.3581], ["H", 0.1667, 0.1667, 0.3581], ["H", 0.3333, 0.5, 0.3581], ["H", 0.5, 0.8333, 0.3581], ["H", 0.6667, 0.6667, 0.3581], ["H", 0.6667, 0.1667, 0.3581], ["H", 0.8333, 0.5, 0.3581], ["H", 0.0, 0.8333, 0.3581], ["H", 1.0, 0.3333, 0.3581], ["Ga", 0.999, 0.4931, 0.0002], ["Ga", 0.163, 0.8232, 0.998], ["Ga", 0.9951, 0.0017, 0.0033], ["Ga", 0.1655, 0.3255, 0.0001], ["Ga", 0.3306, 0.6601, 0.0024], ["Ga", 0.33, 0.1638, 0.0011], ["Ga", 0.5013, 0.5049, 0.0024], ["Ga", 0.6708, 0.8259, 0.9984], ["Ga", 0.5023, 0.9873, 0.9974], ["Ga", 0.6609, 0.3315, 0.9986], ["Ga", 0.8336, 0.6618, 0.9993], ["Ga", 0.8327, 0.1615, 0.9971], ["N", 0.1633, 0.6615, 0.0157], ["N", 0.3347, 0.9941, 0.0111], ["N", 0.1682, 0.164, 0.0167], ["N", 0.3279, 0.4927, 0.016], ["N", 0.5025, 0.8248, 0.0142], ["N", 0.4967, 0.3325, 0.0144], ["N", 0.6726, 0.6649, 0.0157], ["N", 0.8262, 0.9982, 0.0153], ["N", 0.6638, 0.1631, 0.0112], ["N", 0.8311, 0.4937, 0.0134], ["N", 0.0006, 0.8332, 0.0129], ["N", 0.9976, 0.3248, 0.0134], ["Ga", 0.1661, 0.666, 0.0584], ["Ga", 0.3336, 0.9985, 0.0568], ["Ga", 0.1675, 0.1674, 0.0592], ["Ga", 0.3322, 0.4987, 0.0587], ["Ga", 0.5012, 0.8324, 0.0578], ["Ga", 0.4998, 0.3335, 0.0581], ["Ga", 0.6681, 0.6675, 0.0584], ["Ga", 0.8315, 0.0001, 0.0582], ["Ga", 0.6666, 0.1661, 0.0565], ["Ga", 0.833, 0.4992, 0.0575], ["Ga", 0.0003, 0.833, 0.0575], ["Ga", 0.9996, 0.3316, 0.0574], ["N", 0.0, 0.5, 0.0724], ["N", 0.1667, 0.8333, 0.0724], ["N", 0.0, 0.0, 0.0724], ["N", 0.1667, 0.3333, 0.0724], ["N", 0.3333, 0.6667, 0.0724], ["N", 0.3333, 0.1667, 0.0724], ["N", 0.5, 0.5, 0.0724], ["N", 0.6667, 0.8333, 0.0724], ["N", 0.5, 0.0, 0.0724], ["N", 0.6667, 0.3333, 0.0724], ["N", 0.8333, 0.6667, 0.0724], ["N", 0.8333, 0.1667, 0.0724], ["Ga", 0.0, 0.5, 0.1162], ["Ga", 0.1667, 0.8333, 0.1162], ["Ga", 0.0, 0.0, 0.1162], ["Ga", 0.1667, 0.3333, 0.1162], ["Ga", 0.3333, 0.6667, 0.1162], ["Ga", 0.3333, 0.1667, 0.1162], ["Ga", 0.5, 0.5, 0.1162], ["Ga", 0.6667, 0.8333, 0.1162], ["Ga", 0.5, 0.0, 0.1162], ["Ga", 0.6667, 0.3333, 0.1162], ["Ga", 0.8333, 0.6667, 0.1162], ["Ga", 0.8333, 0.1667, 0.1162], ["N", 0.1667, 0.6667, 0.1305], ["N", 0.3333, 1.0, 0.1305], ["N", 0.1667, 0.1667, 0.1305], ["N", 0.3333, 0.5, 0.1305], ["N", 0.5, 0.8333, 0.1305], ["N", 0.5, 0.3333, 0.1305], ["N", 0.6667, 0.6667, 0.1305], ["N", 0.8333, 1.0, 0.1305], ["N", 0.6667, 0.1667, 0.1305], ["N", 0.8333, 0.5, 0.1305], ["N", 0.0, 0.8333, 0.1305], ["N", 1.0, 0.3333, 0.1305], ["Ga", 0.1667, 0.6667, 0.1743], ["Ga", 0.3333, 1.0, 0.1743], ["Ga", 0.1667, 0.1667, 0.1743], ["Ga", 0.3333, 0.5, 0.1743], ["Ga", 0.5, 0.8333, 0.1743], ["Ga", 0.5, 0.3333, 0.1743], ["Ga", 0.6667, 0.6667, 0.1743], ["Ga", 0.8333, 1.0, 0.1743], ["Ga", 0.6667, 0.1667, 0.1743], ["Ga", 0.8333, 0.5, 0.1743], ["Ga", 0.0, 0.8333, 0.1743], ["Ga", 1.0, 0.3333, 0.1743], ["N", 0.0, 0.5, 0.1886], ["N", 0.1667, 0.8333, 0.1886], ["N", 0.0, 0.0, 0.1886], ["N", 0.1667, 0.3333, 0.1886], ["N", 0.3333, 0.6667, 0.1886], ["N", 0.3333, 0.1667, 0.1886], ["N", 0.5, 0.5, 0.1886], ["N", 0.6667, 0.8333, 0.1886], ["N", 0.5, 0.0, 0.1886], ["N", 0.6667, 0.3333, 0.1886], ["N", 0.8333, 0.6667, 0.1886], ["N", 0.8333, 0.1667, 0.1886], ["Ga", 0.0, 0.5, 0.2324], ["Ga", 0.1667, 0.8333, 0.2324], ["Ga", 0.0, 0.0, 0.2324], ["Ga", 0.1667, 0.3333, 0.2324], ["Ga", 0.3333, 0.6667, 0.2324], ["Ga", 0.3333, 0.1667, 0.2324], ["Ga", 0.5, 0.5, 0.2324], ["Ga", 0.6667, 0.8333, 0.2324], ["Ga", 0.5, 0.0, 0.2324], ["Ga", 0.6667, 0.3333, 0.2324], ["Ga", 0.8333, 0.6667, 0.2324], ["Ga", 0.8333, 0.1667, 0.2324], ["N", 0.1667, 0.6667, 0.2467], ["N", 0.3333, 1.0, 0.2467], ["N", 0.1667, 0.1667, 0.2467], ["N", 0.3333, 0.5, 0.2467], ["N", 0.5, 0.8333, 0.2467], ["N", 0.5, 0.3333, 0.2467], ["N", 0.6667, 0.6667, 0.2467], ["N", 0.8333, 1.0, 0.2467], ["N", 0.6667, 0.1667, 0.2467], ["N", 0.8333, 0.5, 0.2467], ["N", 0.0, 0.8333, 0.2467], ["N", 1.0, 0.3333, 0.2467], ["H", 0.3333, 1.0, 0.2695], ["H", 0.1667, 0.1667, 0.2695], ["H", 0.3333, 0.5, 0.2695], ["H", 0.5, 0.8333, 0.2695], ["H", 0.6667, 0.6667, 0.2695], ["H", 0.6667, 0.1667, 0.2695], ["H", 0.8333, 0.5, 0.2695], ["H", 0.0, 0.8333, 0.2695], ["H", 1.0, 0.3333, 0.2695], ["O", 0.0031, 0.5415, 0.6673], ["O", 0.2749, 0.0069, 0.7102], ["O", 0.7703, 0.2464, 0.7341], ["O", 0.6863, 0.0649, 0.7858], ["O", 0.0193, 0.0975, 0.9677], ["O", 0.8234, 0.1625, 0.9546], ["O", 0.0183, 0.1946, 0.7259], ["Ta", 0.4738, 0.2678, 0.9299], ["O", 0.9176, 0.6233, 0.8275], ["Ta", 0.9869, 0.1618, 0.686], ["O", 0.2081, 0.836, 0.7748], ["O", 0.2795, 0.1531, 0.9039], ["Ta", 0.1325, 0.1305, 0.9347], ["O", 0.3727, 0.7332, 0.6701], ["O", 0.0083, 0.4794, 0.9595], ["O", 0.8012, 0.4278, 0.8644], ["O", 0.1479, 0.7671, 0.8604], ["Ta", 0.4658, 0.9424, 0.9202], ["O", 0.2877, 0.0045, 0.8234], ["Ta", 0.1854, 0.4704, 0.8099], ["O", 0.4397, 0.8949, 0.7255], ["O", 0.6981, 0.8084, 0.7923], ["O", 0.679, 0.8099, 0.6713], ["Be", 0.1627, 0.9316, 0.7963], ["O", 0.8135, 0.8051, 0.8486], ["Ta", 0.6001, 0.8979, 0.8066], ["O", 0.5222, 0.9272, 0.9583], ["O", 0.8638, 0.2365, 0.8782], ["O", 0.7056, 0.347, 0.6678], ["O", 0.2582, 0.5482, 0.9098], ["Ta", 0.9602, 0.6237, 0.8708], ["O", 0.2848, 0.7924, 0.9107], ["O", 0.4589, 0.3399, 0.7925], ["O", 0.6126, 0.3394, 0.9586], ["O", 0.6601, 0.6866, 0.908], ["O", 0.9717, 0.0925, 0.8387], ["O", 0.6471, 0.5434, 0.8216], ["O", 0.5615, 0.3853, 0.7166], ["O", 0.5418, 0.1541, 0.7128], ["O", 0.3778, 0.5223, 0.8025], ["Ta", 0.2856, 0.073, 0.8654], ["Ta", 0.3884, 0.2051, 0.7076], ["O", 0.1309, 0.2985, 0.7855], ["O", 0.0228, 0.9409, 0.9275], ["O", 0.2402, 0.599, 0.8433], ["O", 0.203, 0.3464, 0.9572], ["O", 0.649, 0.0932, 0.9025], ["Be", 0.977, 0.9482, 0.8408], ["O", 0.3952, 0.2546, 0.8454], ["O", 0.5681, 0.2771, 0.8932], ["O", 0.3955, 0.9915, 0.8767], ["O", 0.1683, 0.5706, 0.7782], ["O", 0.9671, 0.9939, 0.6678], ["Ta", 0.4812, 0.6672, 0.6971], ["Ta", 0.4321, 0.1651, 0.8021], ["O", 0.2289, 0.0916, 0.7803], ["Ta", 0.6495, 0.7801, 0.8728], ["Ta", 0.4556, 0.4472, 0.8286], ["O", 0.304, 0.1815, 0.9596], ["Ta", 0.7066, 0.3498, 0.7088], ["O", 0.8623, 0.5335, 0.7181], ["O", 0.3554, 0.2143, 0.6678], ["O", 0.4281, 0.4075, 0.9177], ["O", 0.8393, 0.1719, 0.6688], ["O", 0.2304, 0.3558, 0.8461], ["O", 0.8228, 0.6961, 0.7683], ["Ta", 0.7851, 0.8272, 0.747], ["O", 0.8368, 0.6572, 0.958], ["O", 0.7571, 0.8494, 0.9613], ["O", 0.4292, 0.0766, 0.9345], ["O", 0.5913, 0.1937, 0.8309], ["O", 0.1629, 0.7261, 0.7167], ["O", 0.4955, 0.1104, 0.7699], ["O", 0.0976, 0.9877, 0.8642], ["O", 0.9507, 0.9966, 0.7632], ["O", 0.8956, 0.706, 0.8957], ["Ta", 0.9952, 0.6679, 0.692], ["O", 0.0303, 0.5525, 0.9001], ["O", 0.0087, 0.8851, 0.8107], ["O", 0.4986, 0.8161, 0.8888], ["O", 0.7932, 0.9451, 0.9041], ["O", 0.4613, 0.0062, 0.6641], ["Ta", 0.2805, 0.7392, 0.7559], ["O", 0.7135, 0.9644, 0.7347], ["Ta", 0.3515, 0.5031, 0.9386], ["Ta", 0.3219, 0.7709, 0.8634], ["O", 0.0061, 0.3604, 0.8304], ["O", 0.4519, 0.8053, 0.7762], ["O", 0.5131, 0.6152, 0.8553], ["O", 0.4285, 0.8573, 0.8303], ["O", 0.3403, 0.6206, 0.7246], ["Ta", 0.8316, 0.1206, 0.9152], ["O", 0.1582, 0.8253, 0.6659], ["O", 0.1451, 0.7688, 0.9585], ["O", 0.6782, 0.9346, 0.8453], ["O", 0.8893, 0.831, 0.7137], ["O", 0.2686, 0.2404, 0.73], ["Ta", 0.6232, 0.0645, 0.7444], ["O", 0.6147, 0.6951, 0.7269], ["O", 0.1374, 0.3038, 0.667], ["O", 0.5054, 0.5816, 0.9654], ["O", 0.0407, 0.2, 0.9051], ["Be", 0.8331, 0.8254, 0.6809], ["Ta", 0.1441, 0.6229, 0.9361], ["Ta", 0.3307, 0.8885, 0.6912], ["O", 0.8666, 0.7044, 0.6668], ["Ta", 0.6826, 0.2424, 0.8679], ["O", 0.4614, 0.5259, 0.6713], ["Ta", 0.1206, 0.1618, 0.7606], ["Ta", 0.0411, 0.2535, 0.8583], ["O", 0.2998, 0.6344, 0.9615], ["Ta", 0.8274, 0.7808, 0.9318], ["Ta", 0.8272, 0.7101, 0.8107]]}, "structure_after_r2scan": {"lattice_angstrom": [[9.567, 5.524, 0.0], [-9.567, 5.524, 0.0], [0.0, 0.0, 44.705]], "sites_fractional": [["Ga", 0.0027, 0.5036, 0.626], ["Ga", 0.1671, 0.8359, 0.625], ["Ga", 0.9994, 0.0004, 0.6257], ["Ga", 0.1666, 0.335, 0.627], ["Ga", 0.3388, 0.6758, 0.6294], ["Ga", 0.3363, 0.1716, 0.6274], ["Ga", 0.497, 0.5029, 0.6309], ["Ga", 0.6691, 0.8333, 0.6307], ["Ga", 0.4998, 0.0022, 0.6251], ["Ga", 0.6702, 0.3365, 0.6279], ["Ga", 0.8351, 0.6686, 0.6268], ["Ga", 0.831, 0.168, 0.6277], ["N", 0.1717, 0.6697, 0.6128], ["N", 0.3324, 0.0045, 0.6121], ["N", 0.1679, 0.1682, 0.6131], ["N", 0.3325, 0.5045, 0.6146], ["N", 0.5061, 0.8366, 0.6135], ["N", 0.504, 0.3404, 0.6145], ["N", 0.6657, 0.6654, 0.6144], ["N", 0.8312, 0.0007, 0.6134], ["N", 0.6674, 0.1697, 0.6131], ["N", 0.8354, 0.503, 0.6129], ["N", 0.0005, 0.8357, 0.6121], ["N", 0.9989, 0.3349, 0.6133], ["Ga", 0.1682, 0.6668, 0.5694], ["Ga", 0.333, 0.001, 0.5689], ["Ga", 0.167, 0.1667, 0.5695], ["Ga", 0.3337, 0.5012, 0.5704], ["Ga", 0.5014, 0.8331, 0.5699], ["Ga", 0.501, 0.3353, 0.5703], ["Ga", 0.6659, 0.6663, 0.5705], ["Ga", 0.8318, 0.9993, 0.5699], ["Ga", 0.6673, 0.1674, 0.5694], ["Ga", 0.8333, 0.5005, 0.5694], ["Ga", 0.9998, 0.8335, 0.5689], ["Ga", 0.9997, 0.3332, 0.5696], ["N", 0.0, 0.5, 0.5552], ["N", 0.1667, 0.8333, 0.5552], ["N", 0.0, 0.0, 0.5552], ["N", 0.1667, 0.3333, 0.5552], ["N", 0.3333, 0.6667, 0.5552], ["N", 0.3333, 0.1667, 0.5552], ["N", 0.5, 0.5, 0.5552], ["N", 0.6667, 0.8333, 0.5552], ["N", 0.5, 0.0, 0.5552], ["N", 0.6667, 0.3333, 0.5552], ["N", 0.8333, 0.6667, 0.5552], ["N", 0.8333, 0.1667, 0.5552], ["Ga", 0.0, 0.5, 0.5114], ["Ga", 0.1667, 0.8333, 0.5114], ["Ga", 0.0, 0.0, 0.5114], ["Ga", 0.1667, 0.3333, 0.5114], ["Ga", 0.3333, 0.6667, 0.5114], ["Ga", 0.3333, 0.1667, 0.5114], ["Ga", 0.5, 0.5, 0.5114], ["Ga", 0.6667, 0.8333, 0.5114], ["Ga", 0.5, 0.0, 0.5114], ["Ga", 0.6667, 0.3333, 0.5114], ["Ga", 0.8333, 0.6667, 0.5114], ["Ga", 0.8333, 0.1667, 0.5114], ["N", 0.1667, 0.6667, 0.4971], ["N", 0.3333, 1.0, 0.4971], ["N", 0.1667, 0.1667, 0.4971], ["N", 0.3333, 0.5, 0.4971], ["N", 0.5, 0.8333, 0.4971], ["N", 0.5, 0.3333, 0.4971], ["N", 0.6667, 0.6667, 0.4971], ["N", 0.8333, 1.0, 0.4971], ["N", 0.6667, 0.1667, 0.4971], ["N", 0.8333, 0.5, 0.4971], ["N", 0.0, 0.8333, 0.4971], ["N", 1.0, 0.3333, 0.4971], ["Ga", 0.1667, 0.6667, 0.4533], ["Ga", 0.3333, 1.0, 0.4533], ["Ga", 0.1667, 0.1667, 0.4533], ["Ga", 0.3333, 0.5, 0.4533], ["Ga", 0.5, 0.8333, 0.4533], ["Ga", 0.5, 0.3333, 0.4533], ["Ga", 0.6667, 0.6667, 0.4533], ["Ga", 0.8333, 1.0, 0.4533], ["Ga", 0.6667, 0.1667, 0.4533], ["Ga", 0.8333, 0.5, 0.4533], ["Ga", 0.0, 0.8333, 0.4533], ["Ga", 1.0, 0.3333, 0.4533], ["N", 0.0, 0.5, 0.439], ["N", 0.1667, 0.8333, 0.439], ["N", 0.0, 0.0, 0.439], ["N", 0.1667, 0.3333, 0.439], ["N", 0.3333, 0.6667, 0.439], ["N", 0.3333, 0.1667, 0.439], ["N", 0.5, 0.5, 0.439], ["N", 0.6667, 0.8333, 0.439], ["N", 0.5, 0.0, 0.439], ["N", 0.6667, 0.3333, 0.439], ["N", 0.8333, 0.6667, 0.439], ["N", 0.8333, 0.1667, 0.439], ["Ga", 0.0, 0.5, 0.3952], ["Ga", 0.1667, 0.8333, 0.3952], ["Ga", 0.0, 0.0, 0.3952], ["Ga", 0.1667, 0.3333, 0.3952], ["Ga", 0.3333, 0.6667, 0.3952], ["Ga", 0.3333, 0.1667, 0.3952], ["Ga", 0.5, 0.5, 0.3952], ["Ga", 0.6667, 0.8333, 0.3952], ["Ga", 0.5, 0.0, 0.3952], ["Ga", 0.6667, 0.3333, 0.3952], ["Ga", 0.8333, 0.6667, 0.3952], ["Ga", 0.8333, 0.1667, 0.3952], ["N", 0.1667, 0.6667, 0.3809], ["N", 0.3333, 1.0, 0.3809], ["N", 0.1667, 0.1667, 0.3809], ["N", 0.3333, 0.5, 0.3809], ["N", 0.5, 0.8333, 0.3809], ["N", 0.5, 0.3333, 0.3809], ["N", 0.6667, 0.6667, 0.3809], ["N", 0.8333, 1.0, 0.3809], ["N", 0.6667, 0.1667, 0.3809], ["N", 0.8333, 0.5, 0.3809], ["N", 0.0, 0.8333, 0.3809], ["N", 1.0, 0.3333, 0.3809], ["H", 0.3333, 1.0, 0.3581], ["H", 0.1667, 0.1667, 0.3581], ["H", 0.3333, 0.5, 0.3581], ["H", 0.5, 0.8333, 0.3581], ["H", 0.6667, 0.6667, 0.3581], ["H", 0.6667, 0.1667, 0.3581], ["H", 0.8333, 0.5, 0.3581], ["H", 0.0, 0.8333, 0.3581], ["H", 1.0, 0.3333, 0.3581], ["Ga", 0.9969, 0.4937, 0.0021], ["Ga", 0.1632, 0.8285, 0.0003], ["Ga", 0.9957, 0.0044, 0.0025], ["Ga", 0.1657, 0.3257, 0.9982], ["Ga", 0.3299, 0.6599, 0.0013], ["Ga", 0.3313, 0.1659, 0.0012], ["Ga", 0.5005, 0.5065, 0.0014], ["Ga", 0.6719, 0.8283, 0.9982], ["Ga", 0.5034, 0.9886, 0.9973], ["Ga", 0.6616, 0.3335, 0.9989], ["Ga", 0.8338, 0.6633, 0.9999], ["Ga", 0.8332, 0.1639, 0.9971], ["N", 0.1648, 0.664, 0.0156], ["N", 0.3368, 0.9968, 0.0118], ["N", 0.1691, 0.1665, 0.0164], ["N", 0.3269, 0.4932, 0.0151], ["N", 0.5014, 0.824, 0.014], ["N", 0.4972, 0.335, 0.0144], ["N", 0.6712, 0.6654, 0.0153], ["N", 0.8272, 0.0004, 0.0151], ["N", 0.6643, 0.1646, 0.0114], ["N", 0.8301, 0.4952, 0.0144], ["N", 0.9995, 0.8355, 0.0136], ["N", 0.9997, 0.3263, 0.0133], ["Ga", 0.1668, 0.6664, 0.0585], ["Ga", 0.3344, 0.9995, 0.0571], ["Ga", 0.1674, 0.1678, 0.0589], ["Ga", 0.3318, 0.4985, 0.0582], ["Ga", 0.5008, 0.832, 0.0576], ["Ga", 0.4998, 0.3341, 0.058], ["Ga", 0.6676, 0.6673, 0.0582], ["Ga", 0.8316, 0.0003, 0.058], ["Ga", 0.6667, 0.1663, 0.0566], ["Ga", 0.8324, 0.4994, 0.058], ["Ga", 0.9997, 0.8337, 0.0578], ["Ga", 0.0003, 0.3312, 0.0574], ["N", 0.0, 0.5, 0.0724], ["N", 0.1667, 0.8333, 0.0724], ["N", 0.0, 0.0, 0.0724], ["N", 0.1667, 0.3333, 0.0724], ["N", 0.3333, 0.6667, 0.0724], ["N", 0.3333, 0.1667, 0.0724], ["N", 0.5, 0.5, 0.0724], ["N", 0.6667, 0.8333, 0.0724], ["N", 0.5, 0.0, 0.0724], ["N", 0.6667, 0.3333, 0.0724], ["N", 0.8333, 0.6667, 0.0724], ["N", 0.8333, 0.1667, 0.0724], ["Ga", 0.0, 0.5, 0.1162], ["Ga", 0.1667, 0.8333, 0.1162], ["Ga", 0.0, 0.0, 0.1162], ["Ga", 0.1667, 0.3333, 0.1162], ["Ga", 0.3333, 0.6667, 0.1162], ["Ga", 0.3333, 0.1667, 0.1162], ["Ga", 0.5, 0.5, 0.1162], ["Ga", 0.6667, 0.8333, 0.1162], ["Ga", 0.5, 0.0, 0.1162], ["Ga", 0.6667, 0.3333, 0.1162], ["Ga", 0.8333, 0.6667, 0.1162], ["Ga", 0.8333, 0.1667, 0.1162], ["N", 0.1667, 0.6667, 0.1305], ["N", 0.3333, 1.0, 0.1305], ["N", 0.1667, 0.1667, 0.1305], ["N", 0.3333, 0.5, 0.1305], ["N", 0.5, 0.8333, 0.1305], ["N", 0.5, 0.3333, 0.1305], ["N", 0.6667, 0.6667, 0.1305], ["N", 0.8333, 1.0, 0.1305], ["N", 0.6667, 0.1667, 0.1305], ["N", 0.8333, 0.5, 0.1305], ["N", 0.0, 0.8333, 0.1305], ["N", 1.0, 0.3333, 0.1305], ["Ga", 0.1667, 0.6667, 0.1743], ["Ga", 0.3333, 1.0, 0.1743], ["Ga", 0.1667, 0.1667, 0.1743], ["Ga", 0.3333, 0.5, 0.1743], ["Ga", 0.5, 0.8333, 0.1743], ["Ga", 0.5, 0.3333, 0.1743], ["Ga", 0.6667, 0.6667, 0.1743], ["Ga", 0.8333, 1.0, 0.1743], ["Ga", 0.6667, 0.1667, 0.1743], ["Ga", 0.8333, 0.5, 0.1743], ["Ga", 0.0, 0.8333, 0.1743], ["Ga", 1.0, 0.3333, 0.1743], ["N", 0.0, 0.5, 0.1886], ["N", 0.1667, 0.8333, 0.1886], ["N", 0.0, 0.0, 0.1886], ["N", 0.1667, 0.3333, 0.1886], ["N", 0.3333, 0.6667, 0.1886], ["N", 0.3333, 0.1667, 0.1886], ["N", 0.5, 0.5, 0.1886], ["N", 0.6667, 0.8333, 0.1886], ["N", 0.5, 0.0, 0.1886], ["N", 0.6667, 0.3333, 0.1886], ["N", 0.8333, 0.6667, 0.1886], ["N", 0.8333, 0.1667, 0.1886], ["Ga", 0.0, 0.5, 0.2324], ["Ga", 0.1667, 0.8333, 0.2324], ["Ga", 0.0, 0.0, 0.2324], ["Ga", 0.1667, 0.3333, 0.2324], ["Ga", 0.3333, 0.6667, 0.2324], ["Ga", 0.3333, 0.1667, 0.2324], ["Ga", 0.5, 0.5, 0.2324], ["Ga", 0.6667, 0.8333, 0.2324], ["Ga", 0.5, 0.0, 0.2324], ["Ga", 0.6667, 0.3333, 0.2324], ["Ga", 0.8333, 0.6667, 0.2324], ["Ga", 0.8333, 0.1667, 0.2324], ["N", 0.1667, 0.6667, 0.2467], ["N", 0.3333, 1.0, 0.2467], ["N", 0.1667, 0.1667, 0.2467], ["N", 0.3333, 0.5, 0.2467], ["N", 0.5, 0.8333, 0.2467], ["N", 0.5, 0.3333, 0.2467], ["N", 0.6667, 0.6667, 0.2467], ["N", 0.8333, 1.0, 0.2467], ["N", 0.6667, 0.1667, 0.2467], ["N", 0.8333, 0.5, 0.2467], ["N", 0.0, 0.8333, 0.2467], ["N", 1.0, 0.3333, 0.2467], ["H", 0.3333, 1.0, 0.2695], ["H", 0.1667, 0.1667, 0.2695], ["H", 0.3333, 0.5, 0.2695], ["H", 0.5, 0.8333, 0.2695], ["H", 0.6667, 0.6667, 0.2695], ["H", 0.6667, 0.1667, 0.2695], ["H", 0.8333, 0.5, 0.2695], ["H", 0.0, 0.8333, 0.2695], ["H", 1.0, 0.3333, 0.2695], ["O", 0.0064, 0.5291, 0.6672], ["O", 0.2758, 0.9985, 0.7104], ["O", 0.7694, 0.2388, 0.736], ["O", 0.6653, 0.0432, 0.7885], ["O", 0.0277, 0.1034, 0.9671], ["O", 0.83, 0.1659, 0.9549], ["O", 0.0158, 0.1796, 0.7262], ["Ta", 0.4812, 0.2662, 0.93], ["O", 0.9201, 0.6155, 0.8294], ["Ta", 0.9884, 0.1556, 0.6862], ["O", 0.2022, 0.8242, 0.7752], ["O", 0.2862, 0.1456, 0.904], ["Ta", 0.1426, 0.1332, 0.9339], ["O", 0.3735, 0.7258, 0.6705], ["O", 0.9978, 0.489, 0.9613], ["O", 0.8162, 0.4217, 0.8668], ["O", 0.1669, 0.7614, 0.8641], ["Ta", 0.473, 0.9437, 0.9199], ["O", 0.2953, 0.9924, 0.824], ["Ta", 0.1765, 0.4555, 0.8089], ["O", 0.437, 0.8862, 0.7275], ["O", 0.6904, 0.7936, 0.7944], ["O", 0.6803, 0.8051, 0.6716], ["Be", 0.1633, 0.9202, 0.7974], ["O", 0.8155, 0.795, 0.8499], ["Ta", 0.5882, 0.8752, 0.8093], ["O", 0.5251, 0.9274, 0.959], ["O", 0.8692, 0.2272, 0.8777], ["O", 0.7045, 0.3411, 0.6682], ["O", 0.301, 0.5659, 0.9009], ["Ta", 0.9739, 0.6204, 0.8717], ["O", 0.2902, 0.787, 0.9135], ["O", 0.4522, 0.3359, 0.7944], ["O", 0.6175, 0.3457, 0.9592], ["O", 0.6715, 0.6819, 0.9082], ["O", 0.9775, 0.0738, 0.8401], ["O", 0.6446, 0.5356, 0.824], ["O", 0.563, 0.3756, 0.7179], ["O", 0.5421, 0.1439, 0.713], ["O", 0.3742, 0.5216, 0.8053], ["Ta", 0.288, 0.0549, 0.8659], ["Ta", 0.39, 0.197, 0.7076], ["O", 0.1403, 0.2893, 0.7847], ["O", 0.0303, 0.9421, 0.9284], ["O", 0.1967, 0.5608, 0.8447], ["O", 0.2061, 0.3538, 0.9548], ["O", 0.6603, 0.0973, 0.9039], ["Be", 0.9829, 0.9327, 0.8424], ["O", 0.3911, 0.2416, 0.8466], ["O", 0.5811, 0.2828, 0.894], ["O", 0.4136, 0.998, 0.8799], ["O", 0.1559, 0.5538, 0.7771], ["O", 0.969, 0.9892, 0.6676], ["Ta", 0.4813, 0.6579, 0.6975], ["Ta", 0.4321, 0.1615, 0.8034], ["O", 0.2283, 0.0808, 0.7819], ["Ta", 0.6538, 0.777, 0.8739], ["Ta", 0.449, 0.4378, 0.8302], ["O", 0.3098, 0.1873, 0.9601], ["Ta", 0.7073, 0.3404, 0.7094], ["O", 0.8651, 0.525, 0.7179], ["O", 0.3556, 0.2063, 0.6679], ["O", 0.4271, 0.4017, 0.9183], ["O", 0.8396, 0.1663, 0.6696], ["O", 0.2308, 0.3441, 0.8461], ["O", 0.82, 0.6886, 0.7697], ["Ta", 0.7811, 0.8188, 0.7486], ["O", 0.8421, 0.6571, 0.9588], ["O", 0.7646, 0.8487, 0.9619], ["O", 0.4393, 0.0794, 0.9371], ["O", 0.5938, 0.1939, 0.8315], ["O", 0.1635, 0.7165, 0.7166], ["O", 0.4966, 0.113, 0.7704], ["O", 0.099, 0.9637, 0.8663], ["O", 0.9459, 0.9867, 0.7658], ["O", 0.911, 0.7007, 0.8975], ["Ta", 0.9983, 0.6561, 0.6914], ["O", 0.0471, 0.551, 0.9021], ["O", 0.0108, 0.8714, 0.8119], ["O", 0.5143, 0.817, 0.8933], ["O", 0.7999, 0.9429, 0.9051], ["O", 0.4642, 0.998, 0.6647], ["Ta", 0.2737, 0.7268, 0.7568], ["O", 0.708, 0.9547, 0.7377], ["Ta", 0.3576, 0.5097, 0.9356], ["Ta", 0.3127, 0.7152, 0.87], ["O", 0.9943, 0.3256, 0.8262], ["O", 0.4348, 0.786, 0.7794], ["O", 0.5118, 0.6124, 0.8569], ["O", 0.4226, 0.8046, 0.837], ["O", 0.3405, 0.6108, 0.7246], ["Ta", 0.8412, 0.1203, 0.9158], ["O", 0.1614, 0.8168, 0.6662], ["O", 0.1411, 0.7868, 0.9599], ["O", 0.6827, 0.9315, 0.8465], ["O", 0.8857, 0.836, 0.7147], ["O", 0.2673, 0.2264, 0.7302], ["Ta", 0.6209, 0.0583, 0.7465], ["O", 0.6134, 0.6863, 0.7275], ["O", 0.1386, 0.3001, 0.6676], ["O", 0.5007, 0.5855, 0.9644], ["O", 0.048, 0.199, 0.9047], ["Be", 0.8345, 0.8223, 0.6816], ["Ta", 0.1342, 0.6376, 0.9397], ["Ta", 0.3341, 0.8812, 0.692], ["O", 0.8709, 0.7007, 0.668], ["Ta", 0.6881, 0.2378, 0.8686], ["O", 0.4632, 0.5172, 0.6714], ["Ta", 0.1191, 0.1466, 0.761], ["Ta", 0.0396, 0.2391, 0.8569], ["O", 0.2862, 0.6279, 0.9598], ["Ta", 0.8362, 0.7817, 0.9323], ["Ta", 0.8251, 0.6983, 0.8123]]}, "definitions": "The barrier for holes is the channel's valence edge less the insulator's, and that for electrons is the insulator's conduction edge less the channel's. By our own rule, the glass's valence edge passes over one filled level for every 20 anions, which in oxides usually puts it 0.2 to 0.7 eV under the highest, and with nitrogen can put it further. Its conduction edge passes over up to as many empty levels that are spread over fewer than ten atoms.", "run_times": ["r²SCAN and HSE06 on the channel's crystal (4 atoms): 11 s on 16 vCPUs (Intel Xeon).", "melt, quench and vibrations of the glass with PET-MAD, 6 runs (97 atoms): 1,395 to 1,918 s each on 4 vCPUs (AMD EPYC).", "r²SCAN relaxation of the glass in the DFT code, 6 runs (97 atoms): 263 to 558 s each on 16 vCPUs (AMD EPYC, Intel Xeon).", "levels of the glass in the DFT code, once with HSE06 and twice with dielectric-dependent PBE0, 6 runs (97 atoms): 185 to 330 s each on 16 vCPUs (AMD EPYC).", "melt and quench of the insulator on the channel with PET-MAD, 10 runs (281 atoms): 1,075 to 1,841 s each on 16 vCPUs (AMD EPYC).", "r²SCAN relaxation of the stack in the DFT code, 10 runs (371 atoms): 356 to 1,646 s each on 16 vCPUs (Intel Xeon)."]}